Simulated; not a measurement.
{"series": "Ions by the loss of Me from M(EtCp)Me2, in the gas", "what_changes": "the central atom, M", "about": "These values are gathered from the members' own records, and the series may have further members that aren't given here. A pair of members is compared in the methods that have both. The methods disagree on it if two put it in opposite orders, each by more than any stated margin, and it's otherwise too close to tell if one is within that margin. Signs are counted likewise. A percentage is null where the mean size is within the margin. Agreement between methods doesn't show that they're right.", "quantities": [{"quantity": "the threshold at 0 K of dissociative attachment, with the electron on what is lost, in eV", "methods_and_checks": ["A threshold is the least energy that an electron has to bring for the parts at rest, with no barrier or resonance calculated, and a negative one means that the step gives out energy. Single points in PySCF, in a triple-zeta basis with diffuse functions (quadruple zeta for CCSD(T)), on ωB97X-D3(BJ) structures, with a shared spin–orbit shift and, unless the value is vertical, zero-point energy. A member may never have been made. Each ion has the lowest form that any start reached. Other isomers weren't searched for, and may lie lower. Thresholds of attachment aren't checked against measurements."], "members": [{"member": "e⁻ + Al(EtCp)Me2 → Al(EtCp)Me + CH3⁻", "ωB97M-V": 3.35, "PBE0-D3(BJ)": 3.24, "r²SCAN-D4": 3.15, "B2GP-PLYP-D3(BJ)": 3.28, "CCSD(T)": 3.24}, {"member": "e⁻ + Ga(EtCp)Me2 → Ga(EtCp)Me + CH3⁻", "ωB97M-V": 3.07, "PBE0-D3(BJ)": 3.14, "r²SCAN-D4": 3.04, "B2GP-PLYP-D3(BJ)": 3.16}, {"member": "e⁻ + In(EtCp)Me2 → In(EtCp)Me + CH3⁻", "ωB97M-V": 2.52, "PBE0-D3(BJ)": 2.52, "r²SCAN-D4": 2.37, "B2GP-PLYP-D3(BJ)": 2.5}], "agreement": {"margin": 0.05, "all methods": {"on_each_member's_sign": {"agree": 3, "disagree": 0}, "on_each_pair's_order": {"agree": 3, "disagree": 0}}, "PBE0-D3(BJ) against ωB97M-V": {"on_each_member's_sign": {"agree": 3, "disagree": 0}, "on_each_pair's_order": {"agree": 3, "disagree": 0}, "mean_difference": -0.0133, "mean_absolute_difference_as_percent_of_the_mean_size": 2.0, "mean_absolute_difference_in_changes_between_members_as_percent_of_their_mean_size": 21.7}, "r²SCAN-D4 against ωB97M-V": {"on_each_member's_sign": {"agree": 3, "disagree": 0}, "on_each_pair's_order": {"agree": 3, "disagree": 0}, "mean_difference": -0.127, "mean_absolute_difference_as_percent_of_the_mean_size": 4.3, "mean_absolute_difference_in_changes_between_members_as_percent_of_their_mean_size": 20.5}, "B2GP-PLYP-D3(BJ) against ωB97M-V": {"on_each_member's_sign": {"agree": 3, "disagree": 0}, "on_each_pair's_order": {"agree": 3, "disagree": 0}, "mean_difference": 0.0, "mean_absolute_difference_as_percent_of_the_mean_size": 2.0, "mean_absolute_difference_in_changes_between_members_as_percent_of_their_mean_size": 19.3}}}, {"quantity": "the threshold at 0 K of dissociative ionisation, in eV", "methods_and_checks": ["A threshold is the least energy that an electron has to bring for the parts at rest, with no barrier or resonance calculated, and a negative one means that the step gives out energy. Single points in PySCF, in a triple-zeta basis with diffuse functions (quadruple zeta for CCSD(T)), on ωB97X-D3(BJ) structures, with a shared spin–orbit shift and, unless the value is vertical, zero-point energy. A member may never have been made. Each ion has the lowest form that any start reached. Other isomers weren't searched for, and may lie lower. The check that follows covers only the members that are marked as within it. On 16 measured thresholds of dissociative ionisation (of halomethanes, three hydrides and three carbonyls), ωB97M-V is off by a mean of 0.25 eV (2.1%), which passes the limit of 3% that was set beforehand, as do its trends."], "members": [{"member": "e⁻ + Al(EtCp)Me2 → Al(EtCp)Me⁺ + CH3 + 2 e⁻", "ωB97M-V": 8.17, "PBE0-D3(BJ)": 8.06, "r²SCAN-D4": 7.99, "B2GP-PLYP-D3(BJ)": 8.08, "CCSD(T)": 8.22}, {"member": "e⁻ + Ga(EtCp)Me2 → Ga(EtCp)Me⁺ + CH3 + 2 e⁻", "ωB97M-V": 8.3, "PBE0-D3(BJ)": 8.25, "r²SCAN-D4": 8.21, "B2GP-PLYP-D3(BJ)": 8.29}, {"member": "e⁻ + In(EtCp)Me2 → In(EtCp)Me⁺ + CH3 + 2 e⁻", "ωB97M-V": 8.19, "PBE0-D3(BJ)": 8.13, "r²SCAN-D4": 8.07, "B2GP-PLYP-D3(BJ)": 8.14}], "agreement": {"margin": 0.05, "all methods": {"on_each_member's_sign": {"agree": 3, "disagree": 0}, "on_each_pair's_order": {"agree": 2, "disagree": 0, "too_close_to_tell": 1}}, "PBE0-D3(BJ) against ωB97M-V": {"on_each_member's_sign": {"agree": 3, "disagree": 0}, "on_each_pair's_order": {"agree": 2, "disagree": 0, "too_close_to_tell": 1}, "mean_difference": -0.0733, "mean_absolute_difference_as_percent_of_the_mean_size": 0.9, "mean_absolute_difference_in_changes_between_members_as_percent_of_their_mean_size": 46.2}, "r²SCAN-D4 against ωB97M-V": {"on_each_member's_sign": {"agree": 3, "disagree": 0}, "on_each_pair's_order": {"agree": 2, "disagree": 0, "too_close_to_tell": 1}, "mean_difference": -0.13, "mean_absolute_difference_as_percent_of_the_mean_size": 1.6, "mean_absolute_difference_in_changes_between_members_as_percent_of_their_mean_size": 69.2}, "B2GP-PLYP-D3(BJ) against ωB97M-V": {"on_each_member's_sign": {"agree": 3, "disagree": 0}, "on_each_pair's_order": {"agree": 2, "disagree": 0, "too_close_to_tell": 1}, "mean_difference": -0.05, "mean_absolute_difference_as_percent_of_the_mean_size": 0.6, "mean_absolute_difference_in_changes_between_members_as_percent_of_their_mean_size": 61.5}}}, {"quantity": "the threshold at 0 K of dissociative attachment, with the electron on what remains, in eV", "methods_and_checks": ["A threshold is the least energy that an electron has to bring for the parts at rest, with no barrier or resonance calculated, and a negative one means that the step gives out energy. Single points in PySCF, in a triple-zeta basis with diffuse functions (quadruple zeta for CCSD(T)), on ωB97X-D3(BJ) structures, with a shared spin–orbit shift and, unless the value is vertical, zero-point energy. A member may never have been made. Each ion has the lowest form that any start reached. Other isomers weren't searched for, and may lie lower. Thresholds of attachment aren't checked against measurements."], "members": [{"member": "e⁻ + Al(EtCp)Me2 → Al(EtCp)Me⁻ (rearranged) + CH3", "note": "Al(EtCp)Me⁻ has 3 stretched or broken Al–C bonds (2.97, 3.04, 3.28 Å). So this value isn't comparable with an intact ion's.", "ωB97M-V": 2.29, "PBE0-D3(BJ)": 2.24, "r²SCAN-D4": 2.18, "B2GP-PLYP-D3(BJ)": 2.17, "CCSD(T)": 2.16}, {"member": "e⁻ + Ga(EtCp)Me2 → Ga(EtCp)Me⁻ (rearranged) + CH3", "note": "Ga(EtCp)Me⁻ has 3 stretched or broken Ga–C bonds (3.01, 3.06, 3.31 Å). So this value isn't comparable with an intact ion's.", "ωB97M-V": 1.46, "PBE0-D3(BJ)": 1.51, "r²SCAN-D4": 1.39, "B2GP-PLYP-D3(BJ)": 1.48}, {"member": "e⁻ + In(EtCp)Me2 → In(EtCp)Me⁻ (rearranged) + CH3", "note": "In(EtCp)Me⁻ has 2 stretched or broken In–C bonds (3.23, 3.44 Å). So this value isn't comparable with an intact ion's.", "ωB97M-V": 0.76, "PBE0-D3(BJ)": 0.73, "r²SCAN-D4": 0.56, "B2GP-PLYP-D3(BJ)": 0.65}], "agreement": {"margin": 0.05, "all methods": {"on_each_member's_sign": {"agree": 3, "disagree": 0}, "on_each_pair's_order": {"agree": 3, "disagree": 0}}, "PBE0-D3(BJ) against ωB97M-V": {"on_each_member's_sign": {"agree": 3, "disagree": 0}, "on_each_pair's_order": {"agree": 3, "disagree": 0}, "mean_difference": -0.01, "mean_absolute_difference_as_percent_of_the_mean_size": 2.9, "mean_absolute_difference_in_changes_between_members_as_percent_of_their_mean_size": 6.5}, "r²SCAN-D4 against ωB97M-V": {"on_each_member's_sign": {"agree": 3, "disagree": 0}, "on_each_pair's_order": {"agree": 3, "disagree": 0}, "mean_difference": -0.127, "mean_absolute_difference_as_percent_of_the_mean_size": 8.4, "mean_absolute_difference_in_changes_between_members_as_percent_of_their_mean_size": 8.5}, "B2GP-PLYP-D3(BJ) against ωB97M-V": {"on_each_member's_sign": {"agree": 3, "disagree": 0}, "on_each_pair's_order": {"agree": 3, "disagree": 0}, "mean_difference": -0.07, "mean_absolute_difference_as_percent_of_the_mean_size": 5.5, "mean_absolute_difference_in_changes_between_members_as_percent_of_their_mean_size": 9.2}}}]}